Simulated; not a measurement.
{"formula": "TlPu2Br6", "space_group": "P-31m", "property": "relaxed structure and formation energy", "method": {"name": "r²SCAN+U (U = 1 eV on Pu)", "program": "dft", "known_error": "On 18 oxides and halides of Np and Pu in our tests, each left out of the fit of its elements' energies, it missed measured formation enthalpies by 0.04 eV per atom on average, but, partly against estimated enthalpies, it put some halides 0.05 to 0.27 too low."}, "notes": ["A learned potential took the relaxation's first steps, and DFT finished it. No distortion of lower symmetry was looked for, except any that an order of spins or orbitals brings, so the crystal may be unstable against one.", "The values with spin–orbit coupling rest on a further run, with no atom moved and the spins started along c. All the others leave it out.", "The hull is built from a list of measured and predicted phases of these elements, in the same method. Most of those were relaxed by a learned potential and then loosely by DFT, which in a few left the potential's cell as it was.", "The energies of the metals with a U, and of O₂, F₂ and Cl₂, each have a shift that is fitted to measured formation enthalpies.", "The density takes Pu's mass number as 244.", "The formation energy is relative to hcp Tl, Pu's fitted energy and solid Br₂.", "Our list of phases has no other structure of this formula, so none was compared.", "The moments on plutonium are the spins alone, without the orbital moment, which opposes the spin and is usually as large or larger. The real moments on plutonium, and their order, may be quite different, or they may vanish. With five 5f electrons plutonium's real moment is about 1 μB at most, and with six it is zero, so a larger spin here doesn't mean a larger real moment.", "Plutonium has no stable isotope, so this crystal is radioactive.", "The formation energy isn't corrected for spin–orbit coupling.", "In our tests on NpO₂ and PuO₂, the gap in r²SCAN+U was 0.9 to 1.4 eV too narrow (against the measured gaps in McCleskey et al., J. Appl. Phys. 113, 013515, 2013).", "r²SCAN+U can choose the wrong magnetic order, or give one to a crystal that really has none."], "caution": "Some of these results are doubtful; see the notes after them.", "structure": {"cell": {"a": 7.647, "c": 7.027}, "sites": [["Tl", "1a", 0, 0, 0], ["Pu", "2d", "1/3", "2/3", 0.5], ["Br", "6k", 0.366, 0, 0.2608]], "relaxed_in": "r²SCAN+U (U = 1 eV on Pu)", "before_relaxation": {"source": "a calculated one from the Alexandria database", "space_group": "P-31m", "cell": {"a": 7.581, "c": 7.191}, "sites": [["Tl", "1a", 0, 0, 0], ["Pu", "2d", "1/3", "2/3", 0.5], ["Br", "6k", 0.3686, 0, 0.266]]}}, "values": {"formation_energy_eV_per_atom": -1.767, "energy_above_hull_meV_per_atom": 11, "band_gap_eV": 0.24, "gap_is_direct": true, "least_direct_gap_eV": 0.24, "density_g_per_cm3": 5.47, "volume_Å3_per_atom": 39.54, "magnetic_order": "ferromagnetic", "kind_of_order_is_decided_in_this_method": false, "net_moment_μB_per_formula_unit": 11.0, "band_gap_with_spin_orbit_eV": 0.22, "dimensions_of_bonding": 3, "is_polar": false, "nearest_neighbours_Å": {"Pu–Br": 2.96, "Tl–Br": 3.35}, "neighbours": {"Tl": "6 Br at 3.35 Å [TlBr₆ octahedron]", "Pu": "6 Br at 2.96 Å [PuBr₆ octahedron, angles 83 to 95°]", "Br": "2 Pu at 2.96 Å (97° apart) and 1 Tl at 3.35 Å"}, "lowest_mixture_of_other_formulas": [{"formula": "Pu2Br5", "space_group": "P2_1/m", "share_of_atoms": 0.622, "formation_energy_eV_per_atom": -1.983, "structure_is_by_analogy": true}, {"formula": "Tl2PuBr5", "space_group": "Pnma", "share_of_atoms": 0.356, "formation_energy_eV_per_atom": -1.531, "structure_is_from": "Alexandria"}, {"formula": "Tl", "share_of_atoms": 0.022}], "energy_above_that_mixture_meV_per_atom": 11}, "notes_on_the_results": {"notes": ["Through its 6 Br, Tl shares corners with 12 Pu. Through its 6 Br, Pu shares edges with 3 Pu, and corners with 6 Tl.", "The relaxed crystal is itself among the listed phases, one from Alexandria.", "The magnetic order is undecided, since the lowest states are too close to rank with confidence.", "An order of the f orbitals strains the crystal by up to 1.6% and shifts atoms by up to 0.05 Å, which is averaged out in the structure that is given. Before that averaging, Pu has 6 Br (4 at 2.95 and 2 at 2.97 Å).", "Occupations of the f shells' natural orbitals, out of 1 for each spin, with U = 1 eV on Pu: Pu, majority 1.00 × 3, 0.99 × 2, 0.51, 0.04 and minority 0.02 × 3, 0.01 × 3, 0.00. These 5f orbitals are found without spin–orbit coupling, which would mix them, so the real states are combinations of them.", "The electrons with a U may settle in several states, and this is the lowest that a search found in this cell. The orbitals with a U have less symmetry than the starting structure, and the atoms were free to follow. An order of f orbitals can distort a crystal far more here than it really does.", "The band gap is direct, at M. Both edges of the gap belong to the majority spin. The conduction bands are as low at L, to within 0.01 eV.", "Spin–orbit coupling changes the gap by at most a third, and on average narrows the direct gaps by under a third of the least one, so the bands are taken not to be inverted by it."]}, "run_times": {"relaxation_and_ground_state": ["The learned potential PET-OMat, first guess at the structure, which DFT may not use (9 atoms): 9 s on 4 vCPUs (Intel Xeon).", "r²SCAN+U single point, 10 runs (9 atoms, spin-polarised): from 43 s (3×3×3 k-mesh, light settings) to 9.9 min (36 k-points) on 4 vCPUs, summing to 31 min.", "r²SCAN+U single point, 14 runs (spin-polarised): from 15 s to 4.2 min (both of those: 18 atoms, 32 k-points, light settings) on 16 vCPUs, summing to 14 min.", "r²SCAN+U search for the lowest filling of the orbitals, 3 runs (9 atoms, spin-polarised, light settings): from 40 s (8 k-points) to 6.5 min (2×2×2 k-mesh) on 4 vCPUs (Intel Xeon), summing to 11 min.", "r²SCAN+U relaxation, 6 runs (spin-polarised): from 84 s (9 atoms, 120 k-points, 2 steps) to 19 min (9 atoms, 64 k-points, 16 steps) on 16 vCPUs, summing to 33 min.", "r²SCAN+U single point with band energies, 3 runs (9 atoms, spin-polarised): from 58 s (120 k-points, bands at 204 k-points) to 92 s (120 k-points, bands at 67 k-points) on 16 vCPUs, summing to 3.5 min.", "r²SCAN+U+SOC single point with band energies, 2 runs (9 atoms, 48 k-points): 2.6 min (bands at 15 k-points) and 12 min (with a search for the band edges over many further k-points) on 16 vCPUs.", "Together these used 20 vCPU-hours."]}}